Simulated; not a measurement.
{"formula": "Rb3Sm3ZrSe8", "space_group": "R-3m", "property": "effective masses", "method": {"name": "r²SCAN+rVV10 without spin–orbit coupling or phonons, as the bare bands' conductivity masses, averaged over each edge's carriers at 300 K", "program": "Our DFT code and BoltzTraP2 26.3.1", "known_error": "We have no test with 4f electrons in the core, and in our tests against HSE06 with spin–orbit coupling, r²SCAN's mean masses were 8% off for the electrons of 12 semiconductors and 13% off for the holes of nine, which were mostly too light."}, "notes": ["A carrier's mass is the harmonic mean over directions.", "The distance to the next band is the least at one k-point, among the states within 0.1 eV of the edge.", "Real 4f levels, which are left out, can lie within the gap, and then take the place of a band edge.", "Spin–orbit coupling splits a degenerate valence top, and can make the holes' density-of-states mass lighter.", "The remaining notes are on the crystal's structure and ground state.", "Sm is calculated as trivalent, with its 4f electrons held in the core, so their moment and levels are left out. Its PAW file is pslibrary's, regenerated with an added f projector that was set by agreement with VASP.", "Sm's empty 4f level may really lie below the conduction band, and narrow the gap.", "The gap in r²SCAN+rVV10 is typically 20 to 30% too narrow, by our tests."], "structure": {"cell": {"a": 8.332, "c": 24.143}, "sites": [["Rb", "9d", 0.5, 0, 0.5], ["Sm", "9e", 0.5, 0, 0], ["Zr", "3a", 0, 0, 0], ["Se", "6c", 0, 0, 0.2662], ["Se", "18h", 0.1568, 0.8432, 0.064]], "relaxed_in": "r²SCAN+rVV10", "starting_structure": "a calculated one from the Alexandria database"}, "values": {"electron_mass_mₑ": 0.69, "electron_masses_by_direction_mₑ": {"in the ab plane": 0.53, "along c": 1.8}, "electron_density_of_states_mass_mₑ": 0.72, "effective_density_of_conduction_states_at_300_K_per_cm3": 1.5e+19, "conduction_bottom_at": "Γ", "distance_to_the_next_conduction_band_eV": 0.18, "hole_mass_mₑ": 0.71, "hole_masses_by_direction_mₑ": {"in the ab plane": 0.49, "along c": 7.3}, "hole_density_of_states_mass_mₑ": 1.6, "effective_density_of_valence_states_at_300_K_per_cm3": 5.3e+19, "valence_top_at": "Γ", "distance_to_the_next_valence_band_eV": 0.0}, "ground_state": {"method": "r²SCAN+rVV10", "program": "our DFT code", "energy_above_hull_meV_per_atom": 13, "magnetic_order_without_4f_moments": "none"}, "notes_on_the_results": {"notes": ["Two bands meet at the valence top, to within 5 meV."]}, "run_times": {"this_property": ["Our DFT code, r²SCAN+rVV10 single point with band energies, 6 runs (15 atoms, 25 k-points): from 8 s (bands at 17 k-points) to 55 s (bands at 320 k-points) on 16 vCPUs (Intel Xeon), summing to 2.9 min.", "BoltzTraP2, band interpolation and Boltzmann transport (15 atoms, 6 bands, 434 irreducible k-points): 6 s on 4 vCPUs (AMD EPYC).", "Together these used 47 vCPU-minutes."]}}